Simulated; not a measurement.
{"material": "TaMoN on diamond(111)", "family": "contacts to diamond", "design": {"semiconductor": "diamond", "face": "(111)", "contact": "TaMoN", "termination": null}, "name": "TaMoN on diamond(111)", "semiconductor": "diamond", "semiconductor_face": "(111)", "contact": "TaMoN", "contact_structure": "relaxed from COD 1525430", "contact_space_group": "P4/nmm", "spin": "none, so any magnetic order is left out", "terminating_element": null, "segregated_element": null, "method": "Periodic cells of alternating semiconductor and contact, each with two interfaces and its own orientation of the contact, which takes the strain. The learned potential PET-MAD chose each cell's endings and arrangement. Our DFT code then relaxed all but the semiconductor's middle in r²SCAN (PAW, 480 eV). A barrier joins r²SCAN's Fermi level to the bulk's HSE06 band edges through the electrostatic potential in that middle, with spin–orbit coupling in the valence edge. It and the interface energy are means of the cell's two interfaces. The interface energy is against the bulk semiconductor and the strained contact, whose strain energy is the learned potential's, at the chemical potentials given, which are in the middle of any range that is left free, and against the pure element for any added atoms. That with no reservoir has each cell at the potentials that favour it least, of those that the two crystals allow. A relaxation has settled once its forces are under 0.12 eV/Å and the next step promises under 0.03 eV, or once they are under 0.35 eV/Å and two steps have gained under 0.03 eV.", "check_against_measurements": {"summary": "This method failed its comparison with measurements on such contacts. Against published hole barriers of 38 contacts on bare or terminated diamond, it was 0.62 eV off (root mean square), and 0.31 eV too high on average. The difference between two contacts or terminations was 0.66 eV off, which ties with the 0.67 eV of predicting none. Compounds and interface energies are unchecked. That comparison came before terminated faces were made to keep their order, and a rerun of most of those cases was no better. The calculated gap is 5.30 eV, against a measured 5.47 (as quoted by Baumann and Nemanich, Journal of Applied Physics 83, 2072, 1998). So these values are this method's, and aren't known to be a real contact's.", "properties": {}}, "notes": ["with one cell, the barrier is that of the arrangement found, and another search could give a different one", "every interface is clean and at 0 K; the search lets the outer 3 to 4 Å of each crystal mix, which for a reactive metal can take up most or all of the contact, as that may be only 11 Å thick", "the search is short and can miss the lowest arrangement, and the barriers have no image lowering or band bending", "the k-mesh is shifted to leave out the zone's centre, so states at a band's very edge aren't sampled; a negative barrier means that the Fermi level lies in the band, and its size is rough", "VASP supplied the band edges' small steps from the k-mesh to the true extrema, and the spin–orbit shift"], "electron_barrier_eV": 4.47, "hole_barrier_eV": 0.83, "hse06_band_gap_eV": 5.3, "interface_energy_J_per_m2": 1.42, "interface_energy_with_no_reservoir_J_per_m2": 2.97, "values_are": "means over the cells", "cells_without_a_result": 0, "barrier_standard_error_eV": 0.14, "barrier_standard_error_is": "from the 0.14 eV by which such a contact's cells usually scatter", "chemical_potentials_against_the_elements_eV": {"C": 0.0, "Ta": -0.89, "Mo": -0.89, "N": -0.89}, "cells": [{"contact_face": "(001)", "contact_strains_percent": [0.2, -3.6], "area_angstrom2": 27.4, "formula": "C90Mo12N18Ta18", "electron_barrier_eV": 4.47, "hole_barrier_eV": 0.83, "interface_energy_J_per_m2": 1.42, "k_mesh": [6, 4, 1], "largest_force_eV_per_angstrom": 0.277, "relaxation_settled": true, "thickest_mixed_layer_angstrom": 0.0, "contact_atoms": 48, "contact_atoms_over_3.6_angstrom_from_the_semiconductors": 36, "structure_from_the_learned_potential": {"lattice_angstrom": [[0.0, 4.361, 0.0], [-6.294, -2.18, 0.0], [1.262, 2.42, 39.503]], "species": ["Ta", "Ta", "Ta", "N", "N", "N", "N", "N", "N", "Ta", "Ta", "Ta", "C", "C", "C", "C", "C", "C", "C", "C", "C", "C", "C", "C", "C", "C", "C", "C", "C", "C", "C", "C", "C", "C", "C", "C", "C", "C", "C", "C", "C", "C", "C", "C", "C", "C", "C", "C", "C", "C", "C", "C", "C", "C", "C", "C", "C", "C", "C", "C", "C", "C", "C", "C", "C", "C", "C", "C", "C", "C", "C", "C", "C", "C", "C", "C", "C", "C", "C", "C", "C", "C", "C", "C", "C", "C", "C", "C", "C", "C", "C", "C", "C", "C", "C", "C", "C", "C", "C", "C", "C", "C", "Ta", "Ta", "Ta", "N", "N", "N", "N", "N", "N", "Ta", "Ta", "Ta", "Mo", "Mo", "Mo", "Mo", "Mo", "Mo", "Ta", "Ta", "Ta", "N", "N", "N", "N", "N", "N", "Ta", "Ta", "Ta", "Mo", "Mo", "Mo", "Mo", "Mo", "Mo"], "cartesian_positions_angstrom": [[-5.038, -0.488, -13.147], [-0.839, 3.874, -13.136], [-2.944, 1.694, -13.136], [-0.844, 1.695, -12.828], [-2.94, -0.485, -12.828], [-5.039, 1.693, -12.813], [-5.039, -0.498, -10.98], [-0.869, 3.881, -10.967], [-2.916, 1.701, -10.967], [-0.816, 1.704, -10.462], [-2.97, -0.475, -10.46], [-5.04, 1.678, -10.366], [-6.288, 0.707, -8.496], [-3.778, 0.699, -8.494], [-1.273, 0.74, -8.48], [-2.502, 2.922, -8.483], [-5.036, -1.518, -8.444], [-1.252, 3.637, -7.997], [-2.524, 1.46, -7.997], [-6.289, -0.744, -7.983], [-3.78, -0.75, -7.982], [-5.03, 1.414, -7.959], [-1.256, 3.634, -6.426], [-2.526, 1.46, -6.426], [-3.776, -0.733, -6.413], [-6.294, -0.736, -6.415], [-5.036, 1.429, -6.401], [-2.519, 0.0, -5.917], [-1.257, 2.175, -5.917], [-3.781, 2.174, -5.91], [-0.001, -0.01, -5.911], [-5.036, -0.014, -5.906], [-2.518, -0.004, -4.368], [-1.26, 2.175, -4.37], [-3.777, 2.179, -4.364], [-6.294, 2.176, -4.363], [-5.034, -0.004, -4.365], [-5.036, -1.456, -3.85], [-2.515, 2.902, -3.854], [-3.776, 0.724, -3.852], [-0.002, 2.9, -3.853], [-1.26, 0.722, -3.853], [-5.036, -1.454, -2.313], [-2.518, 2.907, -2.313], [-3.777, 0.727, -2.313], [0.0, 2.907, -2.313], [-1.259, 0.727, -2.313], [-3.777, -0.727, -1.799], [-1.259, 3.634, -1.799], [-2.518, 1.454, -1.799], [-5.036, 1.454, -1.799], [0.0, 1.454, -1.799], [-3.777, -0.727, -0.257], [-1.259, 3.634, -0.257], [-2.518, 1.454, -0.257], [-5.036, 1.454, -0.257], [0.0, 1.454, -0.257], [-2.518, 0.0, 0.257], [0.0, 4.361, 0.257], [-1.259, 2.18, 0.257], [-3.777, 2.18, 0.257], [-5.036, 0.0, 0.257], [-2.518, 0.0, 1.799], [0.0, 4.361, 1.799], [-1.259, 2.18, 1.799], [-3.777, 2.18, 1.799], [-5.036, 0.0, 1.799], [-1.259, 0.727, 2.313], [-5.036, -1.454, 2.313], [0.0, 2.907, 2.313], [-2.518, 2.907, 2.313], [-3.777, 0.727, 2.313], [-1.256, 0.729, 3.85], [-5.033, -1.448, 3.851], [-0.001, 2.913, 3.853], [-2.515, 2.905, 3.853], [-3.774, 0.73, 3.853], [-3.772, -0.724, 4.363], [-1.26, 3.637, 4.366], [-6.294, -0.723, 4.364], [-2.512, 1.453, 4.367], [-5.035, 1.459, 4.361], [-3.774, -0.722, 5.904], [-2.518, 1.455, 5.912], [-5.036, 1.462, 5.907], [-6.285, -0.723, 5.915], [-1.258, 3.63, 5.913], [-3.776, 2.197, 6.399], [-2.514, 0.0, 6.41], [-5.026, 0.009, 6.413], [-1.262, 2.172, 6.424], [-6.291, 2.177, 6.422], [-3.778, 2.212, 7.959], [-2.528, 0.013, 7.977], [-5.033, 0.018, 7.98], [-6.289, 2.168, 7.995], [-1.265, 2.165, 7.996], [-3.78, 0.784, 8.443], [-1.249, 0.698, 8.48], [-0.018, 2.886, 8.484], [-5.033, -1.434, 8.492], [-2.522, 2.924, 8.492], [-3.776, 1.949, 10.36], [-1.704, -0.255, 10.463], [-5.845, -0.254, 10.471], [-1.653, 1.927, 10.964], [-5.898, 1.928, 10.967], [-3.772, -0.233, 10.977], [-3.775, 1.934, 12.816], [-5.874, -0.248, 12.825], [-1.675, -0.248, 12.828], [-1.681, 1.93, 13.136], [-5.869, 1.931, 13.138], [-3.774, -0.248, 13.149], [-5.876, -0.25, 15.04], [-3.778, 1.931, 15.037], [-1.68, -0.25, 15.04], [-3.779, -0.251, 16.567], [-1.681, 1.93, 16.568], [-5.877, 1.93, 16.568], [-5.872, -0.247, 18.427], [-3.775, 1.934, 18.426], [-1.677, -0.247, 18.427], [-3.775, -0.247, 18.777], [-1.677, 1.933, 18.777], [-5.873, 1.933, 18.777], [-5.875, -0.246, 20.728], [-3.777, 1.934, 20.727], [-1.679, -0.246, 20.728], [-3.777, -0.246, 21.074], [-1.679, 1.934, 21.073], [-5.874, 1.934, 21.073], [-5.878, -0.25, 22.939], [-3.78, 1.931, 22.94], [-1.682, -0.25, 22.939], [-3.781, -0.251, 24.468], [-1.683, 1.93, 24.463], [-5.879, 1.93, 24.463]]}, "structure_relaxed_in_r2scan": {"lattice_angstrom": [[0.0, 4.361, 0.0], [-6.294, -2.18, 0.0], [1.271, 2.402, 39.567]], "species": ["Ta", "Ta", "Ta", "N", "N", "N", "N", "N", "N", "Ta", "Ta", "Ta", "C", "C", "C", "C", "C", "C", "C", "C", "C", "C", "C", "C", "C", "C", "C", "C", "C", "C", "C", "C", "C", "C", "C", "C", "C", "C", "C", "C", "C", "C", "C", "C", "C", "C", "C", "C", "C", "C", "C", "C", "C", "C", "C", "C", "C", "C", "C", "C", "C", "C", "C", "C", "C", "C", "C", "C", "C", "C", "C", "C", "C", "C", "C", "C", "C", "C", "C", "C", "C", "C", "C", "C", "C", "C", "C", "C", "C", "C", "C", "C", "C", "C", "C", "C", "C", "C", "C", "C", "C", "C", "Ta", "Ta", "Ta", "N", "N", "N", "N", "N", "N", "Ta", "Ta", "Ta", "Mo", "Mo", "Mo", "Mo", "Mo", "Mo", "Ta", "Ta", "Ta", "N", "N", "N", "N", "N", "N", "Ta", "Ta", "Ta", "Mo", "Mo", "Mo", "Mo", "Mo", "Mo"], "cartesian_positions_angstrom": [[-5.044, -0.472, -13.178], [-0.845, 3.89, -13.166], [-2.949, 1.71, -13.167], [-0.847, 1.711, -12.822], [-2.947, -0.469, -12.822], [-5.044, 1.708, -12.811], [-5.043, -0.5, -10.998], [-0.875, 3.906, -10.984], [-2.92, 1.725, -10.986], [-0.82, 1.721, -10.484], [-2.974, -0.459, -10.487], [-5.046, 1.668, -10.382], [-6.293, 0.722, -8.505], [-3.78, 0.72, -8.505], [-1.266, 0.764, -8.486], [-2.512, 2.942, -8.49], [-5.036, -1.503, -8.463], [-1.253, 3.656, -8.009], [-2.526, 1.475, -8.005], [-6.281, -0.734, -7.974], [-3.79, -0.736, -7.976], [-5.035, 1.436, -7.949], [-1.253, 3.646, -6.44], [-2.529, 1.463, -6.436], [-3.776, -0.724, -6.417], [-6.297, -0.726, -6.416], [-5.038, 1.44, -6.408], [-2.515, 0.007, -5.92], [-1.265, 2.189, -5.926], [-3.781, 2.182, -5.91], [-0.0, -0.001, -5.909], [-5.037, -0.004, -5.906], [-2.515, 0.006, -4.372], [-1.264, 2.187, -4.377], [-3.779, 2.185, -4.367], [-6.294, 2.187, -4.366], [-5.037, 0.007, -4.368], [-5.036, -1.443, -3.852], [-2.52, 2.913, -3.856], [-3.775, 0.731, -3.855], [-0.005, 2.912, -3.855], [-1.259, 0.735, -3.856], [-5.036, -1.454, -2.313], [-2.518, 2.907, -2.313], [-3.777, 0.727, -2.313], [0.0, 2.907, -2.313], [-1.259, 0.727, -2.313], [-3.777, -0.727, -1.799], [-1.259, 3.634, -1.799], [-2.518, 1.454, -1.799], [-5.036, 1.454, -1.799], [0.0, 1.454, -1.799], [-3.777, -0.727, -0.257], [-1.259, 3.634, -0.257], [-2.518, 1.454, -0.257], [-5.036, 1.454, -0.257], [0.0, 1.454, -0.257], [-2.518, 0.0, 0.257], [0.0, 4.361, 0.257], [-1.259, 2.18, 0.257], [-3.777, 2.18, 0.257], [-5.036, 0.0, 0.257], [-2.518, 0.0, 1.799], [0.0, 4.361, 1.799], [-1.259, 2.18, 1.799], [-3.777, 2.18, 1.799], [-5.036, 0.0, 1.799], [-1.259, 0.727, 2.313], [-5.036, -1.454, 2.313], [0.0, 2.907, 2.313], [-2.518, 2.907, 2.313], [-3.777, 0.727, 2.313], [-1.258, 0.724, 3.856], [-5.039, -1.452, 3.855], [-0.001, 2.905, 3.857], [-2.515, 2.907, 3.854], [-3.772, 0.727, 3.852], [-3.776, -0.725, 4.361], [-1.256, 3.633, 4.374], [-6.298, -0.728, 4.376], [-2.514, 1.455, 4.369], [-5.034, 1.452, 4.363], [-3.775, -0.724, 5.899], [-2.513, 1.454, 5.911], [-5.035, 1.454, 5.907], [-6.296, -0.733, 5.924], [-1.253, 3.626, 5.922], [-3.774, 2.193, 6.401], [-2.517, -0.003, 6.413], [-5.032, -0.001, 6.414], [-1.262, 2.172, 6.439], [-6.286, 2.171, 6.435], [-3.776, 2.199, 7.943], [-2.529, 0.009, 7.971], [-5.024, 0.013, 7.973], [-6.285, 2.161, 8.004], [-1.265, 2.158, 8.007], [-3.775, 0.777, 8.457], [-1.251, 0.69, 8.485], [-0.008, 2.875, 8.487], [-5.03, -1.444, 8.5], [-2.52, 2.914, 8.501], [-3.771, 1.966, 10.378], [-1.702, -0.267, 10.482], [-5.843, -0.268, 10.483], [-1.648, 1.909, 10.981], [-5.896, 1.909, 10.982], [-3.774, -0.226, 10.995], [-3.772, 1.926, 12.806], [-5.87, -0.257, 12.818], [-1.676, -0.257, 12.818], [-1.678, 1.924, 13.162], [-5.867, 1.924, 13.162], [-3.772, -0.254, 13.174], [-5.872, -0.252, 15.056], [-3.772, 1.926, 15.055], [-1.673, -0.252, 15.056], [-3.772, -0.253, 16.594], [-1.675, 1.928, 16.594], [-5.871, 1.928, 16.594], [-5.871, -0.253, 18.462], [-3.773, 1.928, 18.462], [-1.675, -0.253, 18.462], [-3.773, -0.252, 18.816], [-1.675, 1.928, 18.816], [-5.871, 1.928, 18.816], [-5.871, -0.252, 20.746], [-3.773, 1.928, 20.747], [-1.675, -0.253, 20.746], [-3.773, -0.253, 21.1], [-1.675, 1.928, 21.1], [-5.871, 1.928, 21.1], [-5.871, -0.252, 22.968], [-3.773, 1.928, 22.968], [-1.675, -0.252, 22.968], [-3.773, -0.251, 24.508], [-1.673, 1.928, 24.506], [-5.873, 1.928, 24.506]]}}], "notes_on_the_results": {"notes": ["the search could add or remove atoms at the chemical potentials given, as if from a reservoir, and the interface energy includes what that gained; had the two crystals been their only source, with pure elements left over, the same cells would give 2.97 J/m², or less if those elements reacted in turn"]}, "run_times": ["structure search with the learned potential PET-MAD, 2 runs (138 to 242 atoms): 1,272 to 1,412 s each on 16 vCPUs (AMD EPYC).", "r²SCAN relaxation in our DFT code (138 atoms): 215 s on 16 vCPUs (AMD EPYC).", "r²SCAN single point in our DFT code (138 atoms): 220 s on 16 vCPUs (AMD EPYC)."]}